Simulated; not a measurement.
{"formula": "RbLuZnTe2S", "space_group": "Cmcm", "property": "refractive index and optical absorption", "method": {"name": "r²SCAN+rVV10 by independent particles, moved to HSE06's gap, without excitons, local fields, phonons or spin–orbit coupling", "program": "dft", "known_error": "In our tests on 54 crystals with direct gaps over 1.2 eV, it missed the refractive index measured below the gap by 3% on average, while Abbe numbers were about a quarter too high, and absorption near the edge was often only half the measured."}, "notes": ["If p, d or f levels of Te form a band edge, spin–orbit coupling mixes them, which can brighten a weak or forbidden transition, though not one that parity forbids, and can shrink the spread between polarisations.", "The onsets share the error of HSE06's gap. In our tests on 150 semiconductors to which it gave 1 to 4 eV, HSE06 missed the measured gap by 0.3 eV on average, and was up to about 1 eV too narrow in ionic ones.", "The remaining notes are on the crystal's structure and ground state.", "The gap in r²SCAN+rVV10 is typically 20 to 30% too narrow, by our tests.", "With spin–orbit coupling a gap in r²SCAN+rVV10 is usually too narrow, so it needn't be nearer the real one than the gap without."], "caution": "Some of these results are doubtful; see the notes after them.", "values": {"refractive_index_at_long_wavelengths": 2.48, "electronic_permittivity": 6.17, "refractive_index_at_589_nm": 2.76, "refractive_index_at_589_nm_by_polarisation": {"along a": 2.98, "along b": 2.63, "along c": 2.65}, "birefringence_at_long_wavelengths": 0.111, "birefringence_at_589_nm": 0.349, "abbe_number": null, "onset_of_direct_absorption_at_1_per_μm_eV": 2.21, "onset_above_band_gap_eV": 0.21, "onset_of_direct_absorption_at_10_per_μm_eV": 3.03, "direct_absorption_at_589_nm_per_μm": 0.36, "efficiency_of_an_ideal_solar_cell_0.5_μm_thick_by_direct_absorption_percent": 17.5}, "structure": {"cell": {"a": 4.177, "b": 15.633, "c": 10.761}, "sites": [["Rb", "4c", 0, 0.2735, 0.25], ["Lu", "4a", 0, 0, 0], ["Zn", "4c", 0, 0.5388, 0.25], ["Te", "8f", 0, 0.3671, 0.5504], ["S", "4c", 0, 0.9565, 0.25]], "relaxed_in": "r²SCAN+rVV10", "starting_structure": "a calculated one from the Open Quantum Materials Database"}, "ground_state": {"method": "r²SCAN+rVV10", "program": "dft", "energy_above_hull_meV_per_atom": 38, "magnetic_order": "none"}, "notes_on_the_results": {"notes": ["Every transition is moved up by 0.46 eV, which makes the least direct gap 2.00 eV, as in HSE06. That is also its band gap.", "The transition across r²SCAN+rVV10's least direct gap, at Γ, is weak: its Kane energy 2|p|²/m is 0.16 eV, as a mean over polarisations (0.47 along a, 0.00 along b and 0.00 along c). The first transition at that point whose mean Kane energy is 1 eV or more lies 0.52 eV higher.", "Some polarisation reaches 1 per μm at 2.11 eV, and at 2.61 eV all of them do, a spread of 0.50 eV. By axis, it is first reached at 2.11 eV along a, 2.51 eV along b and 2.61 eV along c.", "Up to 9 eV, the mean ε₂, smoothed by 0.1 eV, has peaks of 2.3 at 3.2 eV, 8.4 at 4.9 eV and 9.5 at 5.8 eV.", "Light of 589 nm lies above the direct gap, so the index there is the real part of a complex one, which we haven't tested and which can change fast with the wavelength. The mean index rises by 0.2055 from 656 to 486 nm, for an Abbe number of 8.6, which doesn't count, since the crystal absorbs at or near those wavelengths.", "Sunlight (AM1.5G) offers 14.6 mA/cm² above the band gap of 2.00 eV, of which a film 500 nm thick on a mirror, with no reflection at its front, absorbs 11.2. With only the radiative loss of a perfect absorber with that gap, a film's efficiency would be 17.5%.", "Spin–orbit coupling, which is left out, narrows the least direct gap by 0.15 eV, and may move the onsets by as much."]}, "run_times": {"this_property": ["HSE06 single point (12 atoms, 48 k-points): 25 s on 16 vCPUs (Intel Xeon).", "r²SCAN+rVV10 single point with independent-particle optics (12 atoms, 81 k-points, 157 bands, k·p interpolation between the k-points): 2.8 min on 4 vCPUs (Intel Xeon).", "r²SCAN+rVV10 single point with independent-particle optics (12 atoms, 81 k-points, 1 k-point for the optics, 33 empty bands): 80 s on 4 vCPUs (Intel Xeon).", "Together these used 23 vCPU-minutes."]}}